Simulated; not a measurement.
{"formula": "Fe4O5", "space_group": "Cmcm", "property": "formation and cohesive energy", "units": {"formation energy": "eV per atom", "cohesive energy": "eV per atom"}, "notes": ["The measured volume is a single paper's, mostly at room temperature, and other papers' can differ from it by 1 or 2%.", "These energies are for 0 K, without zero-point motion, and without spin–orbit coupling unless their method names it.", "The starting structure is a measured one from the Crystallography Open Database, with 18 atoms in the primitive cell.", "The ground states with a U are in r²SCAN+U (U = 2.5 eV on Fe) and PBE+U (U = 3.5 eV on Fe).", "Each ground state has the lowest of a few collinear magnetic orders, which needn't be the real crystal's.", "A method without structure_from relaxed the crystal itself. Its time sums all of its runs on this crystal, with any search of magnetic orders. A method with structure_from starts from that ground state, whose runs its time leaves out, and so does one with relaxed_again_from, which then relaxes the crystal by its own method. Runs on elements and free atoms, which many crystals share, are mostly left out too. Machines differ, so like runs' times can differ severalfold. K-points are counted before symmetry."], "notes_on_several_methods": [{"methods": ["LDA", "BLYP", "PBE", "PBEsol", "revPBE", "RPBE", "BEEF-vdW", "optB88-vdW", "PBE+D3", "rev-vdW-DF2", "revPBE+D3", "rVV10", "vdW-DF-cx", "vdW-DF2", "vdW-DF3-opt2", "LAK", "MS2", "revTPSS", "r²SCAN", "r²SCAN+D3", "r²SCAN+D4", "r²SCAN+rVV10"], "note": "The ground state's runs didn't search the filling of the open d or f shell, so a state of lower energy, perhaps with a gap, may have been missed."}], "calculated": {"the local density approximation": [{"method": "LDA", "program": "our DFT code", "notes": ["Its PAW files were made for PBE, and in tests two programs' LDA formation energies typically differed by 0.01 eV per atom, and by 0.02 in oxides."], "values": {"formation energy": -1.231}, "volume_above_measured_percent": -12.5, "magnetic_order": "antiferromagnetic, undecided", "vCPU_hours": 7.9, "longest_run": "Our DFT code, LDA single point (36 atoms, 80 k-points, spin-polarised, light settings): 3.0 min on 16 vCPUs (AMD EPYC)"}], "GGAs": [{"method": "BLYP", "program": "our DFT code", "values": {"formation energy": -1.203}, "volume_above_measured_percent": 3.4, "magnetic_order": "antiferromagnetic", "vCPU_hours": 7.2, "longest_run": "Our DFT code, BLYP relaxation (18 atoms, 216 k-points, spin-polarised, 11 steps): 1.7 min on 16 vCPUs (Intel Xeon)"}, {"method": "PBE", "program": "our DFT code", "values": {"formation energy": -1.091}, "volume_above_measured_percent": -0.3, "magnetic_order": "antiferromagnetic", "vCPU_hours": 5.7, "longest_run": "Our DFT code, PBE relaxation (36 atoms, 112 k-points, spin-polarised, 7 steps): 71 s on 16 vCPUs (AMD EPYC)"}, {"method": "PBEsol", "program": "our DFT code", "values": {"formation energy": -1.11}, "volume_above_measured_percent": -5.0, "magnetic_order": "antiferromagnetic", "vCPU_hours": 4.6, "longest_run": "Our DFT code, PBEsol relaxation (18 atoms, 324 k-points, spin-polarised, 7 steps): 1.8 min on 16 vCPUs (AMD EPYC)", "notes_on_the_results": {"notes": ["Its formation energy is from hcp Fe (space group P6_3/mmc, antiferromagnetic in PBEsol, unlike the real metal; PBEsol puts this form 37 meV per atom lower than bcc Fe) and O₂ molecules."]}}, {"method": "revPBE", "program": "our DFT code", "values": {"formation energy": -0.987}, "volume_above_measured_percent": 2.2, "magnetic_order": "antiferromagnetic, undecided", "vCPU_hours": 5.9, "longest_run": "Our DFT code, revPBE relaxation (18 atoms, 216 k-points, spin-polarised, 8 steps): 1.8 min on 16 vCPUs (Intel Xeon)"}, {"method": "RPBE", "program": "our DFT code", "values": {"formation energy": -0.989}, "volume_above_measured_percent": 3.1, "magnetic_order": "antiferromagnetic, undecided", "vCPU_hours": 5.9, "longest_run": "Our DFT code, RPBE relaxation (36 atoms, 108 k-points, spin-polarised, 7 steps): 2.7 min on 16 vCPUs (AMD EPYC)"}], "GGAs with dispersion forces": [{"method": "BEEF-vdW", "program": "VASP 6.6.1", "values": {"formation energy": -1.162}, "volume_above_measured_percent": 1.9, "magnetic_order": "antiferromagnetic, undecided"}, {"method": "optB88-vdW", "program": "VASP 6.6.1", "values": {"formation energy": -1.329}, "volume_above_measured_percent": -1.5, "magnetic_order": "antiferromagnetic"}, {"method": "PBE+D3", "program": "our DFT code", "caution": "Some of these results are doubtful; see the notes after them.", "values": {"formation energy": -1.124}, "volume_above_measured_percent": 0.4, "magnetic_order": "antiferromagnetic", "vCPU_hours": 4.5, "longest_run": "Our DFT code, PBE+D3 single point with band energies (18 atoms, 480 k-points, bands at 341 k-points, spin-polarised): 1.8 min on 16 vCPUs (AMD EPYC)", "notes_on_the_results": {"notes": ["D3's coefficients change steeply with this crystal's size, which may have given it a false cell, energy, modulus or magnetic order."]}}, {"method": "rev-vdW-DF2", "program": "VASP 6.6.1", "values": {"formation energy": -1.235}, "volume_above_measured_percent": -2.4, "magnetic_order": "ferrimagnetic, undecided"}, {"method": "revPBE+D3", "program": "our DFT code", "caution": "Some of these results are doubtful; see the notes after them.", "values": {"formation energy": -1.068}, "volume_above_measured_percent": 0.8, "magnetic_order": "antiferromagnetic", "vCPU_hours": 4.9, "longest_run": "Our DFT code, revPBE+D3 single point (18 atoms, 120 k-points, spin-polarised, light settings): 70 s on 4 vCPUs (Intel Xeon)", "notes_on_the_results": {"notes": ["D3's coefficients change steeply with this crystal's size, which may have given it a false cell, energy, modulus or magnetic order."]}}, {"method": "rVV10", "program": "VASP 6.6.1", "values": {"formation energy": -1.254}, "volume_above_measured_percent": 0.9, "magnetic_order": "antiferromagnetic"}, {"method": "vdW-DF-cx", "program": "VASP 6.6.1", "values": {"formation energy": -1.201}, "volume_above_measured_percent": -3.9, "magnetic_order": "antiferromagnetic"}, {"method": "vdW-DF2", "program": "VASP 6.6.1", "values": {"formation energy": -1.383}, "volume_above_measured_percent": 5.9, "magnetic_order": "antiferromagnetic"}, {"method": "vdW-DF3-opt2", "program": "VASP 6.6.1", "values": {"formation energy": -1.258}, "volume_above_measured_percent": -3.2, "magnetic_order": "ferrimagnetic"}], "meta-GGAs": [{"method": "LAK", "program": "VASP 6.6.1", "values": {"formation energy": -1.628}, "volume_above_measured_percent": 1.5, "magnetic_order": "ferrimagnetic, undecided"}, {"method": "revTPSS", "program": "VASP 6.6.1", "notes": ["In our tests this functional took one or more elements, which it isn't run on, to energies that seem too low by over 0.1 eV per atom. A compound could do the same."], "values": {"formation energy": -1.124}, "volume_above_measured_percent": -2.3, "magnetic_order": "ferrimagnetic, undecided"}, {"method": "r²SCAN", "program": "our DFT code", "values": {"formation energy": -1.505, "cohesive energy": 5.16}, "volume_above_measured_percent": -1.8, "magnetic_order": "ferrimagnetic, undecided", "vCPU_hours": 4.9, "H100_GPU_hours": 0.008, "longest_run": "Our DFT code, r²SCAN single point (36 atoms, 288 k-points, spin-polarised): 14 min on 4 vCPUs (AMD EPYC 7R43)"}, {"method": "r²SCAN", "program": "VASP 6.6.1", "values": {"formation energy": -1.515, "cohesive energy": 5.15}, "volume_above_measured_percent": -1.9, "magnetic_order": "ferrimagnetic, undecided"}, {"method": "r²SCAN+D3", "program": "our DFT code", "values": {"formation energy": -1.52}, "volume_above_measured_percent": -2.5, "magnetic_order": "ferrimagnetic, undecided", "vCPU_hours": 7.4, "longest_run": "Our DFT code, r²SCAN+D3 single point (18 atoms, 576 k-points, spin-polarised): 2.3 min on 16 vCPUs (Intel Xeon)"}, {"method": "r²SCAN+D4", "program": "our DFT code", "values": {"formation energy": -1.566}, "volume_above_measured_percent": -1.0, "magnetic_order": "antiferromagnetic, undecided", "vCPU_hours": 7.9, "longest_run": "Our DFT code, r²SCAN+D4 single point with band energies (36 atoms, 288 k-points, bands at 147 k-points, spin-polarised): 3.2 min on 16 vCPUs (AMD EPYC)"}, {"method": "r²SCAN+rVV10", "program": "our DFT code", "values": {"formation energy": -1.552, "cohesive energy": 5.32}, "volume_above_measured_percent": -2.8, "magnetic_order": "antiferromagnetic, undecided", "vCPU_hours": 7.3, "longest_run": "Our DFT code, r²SCAN+rVV10 single point with band energies (18 atoms, 576 k-points, bands at 341 k-points, spin-polarised): 2.8 min on 16 vCPUs (Intel Xeon)"}], "functionals with a Hubbard U": [{"method": "PBE+U", "program": "our DFT code", "is_fitted_to_such_measurements": true, "notes": ["The reference energies of O₂, F₂, Cl₂ and each metal with a U, and most values of U, were fitted to measured formation enthalpies, which may have included this crystal's."], "values": {"formation energy": -1.532}, "volume_above_measured_percent": 4.6, "magnetic_order": "antiferromagnetic", "vCPU_hours": 13, "longest_run": "Our DFT code, PBE+U search for the lowest filling of the orbitals (18 atoms, 20 k-points, spin-polarised, light settings): 20 min on 4 vCPUs (Intel Xeon)"}, {"method": "r²SCAN+U", "program": "our DFT code", "is_fitted_to_such_measurements": true, "notes": ["The reference energies of O₂, F₂, Cl₂ and each metal with a U, and most values of U, were fitted to measured formation enthalpies, which may have included this crystal's."], "values": {"formation energy": -1.536}, "volume_above_measured_percent": 1.0, "magnetic_order": "antiferromagnetic", "vCPU_hours": 9.1, "H100_GPU_hours": 0.011, "longest_run": "Our DFT code, r²SCAN+U relaxation (18 atoms, 216 k-points, spin-polarised, 7 steps): 11 min on 4 vCPUs (AMD EPYC 7R13)"}], "hybrid functionals": [{"method": "B3LYP", "program": "our DFT code", "values": {"formation energy": -1.628}, "volume_above_measured_percent": 2.0, "magnetic_order": "ferrimagnetic, undecided", "vCPU_hours": 89, "H100_GPU_hours": 0.027, "longest_run": "Our DFT code, B3LYP relaxation (18 atoms, 96 k-points, spin-polarised, 8 steps): 82 min on 16 vCPUs (Intel Xeon)"}, {"method": "HSE06", "program": "our DFT code", "values": {"formation energy": -1.603}, "volume_above_measured_percent": -0.5, "magnetic_order": "ferrimagnetic, undecided", "vCPU_hours": 111, "H100_GPU_hours": 0.027, "longest_run": "Our DFT code, HSE06 relaxation (18 atoms, 96 k-points, spin-polarised, 12 steps): 2.7 h on 16 vCPUs (AMD EPYC)"}, {"method": "HSE06+D3", "program": "our DFT code", "caution": "Some of these results are doubtful; see the notes after them.", "values": {"formation energy": -1.614}, "volume_above_measured_percent": -2.4, "magnetic_order": "antiferromagnetic, undecided", "vCPU_hours": 140, "longest_run": "Our DFT code, HSE06+D3 relaxation (18 atoms, 96 k-points, spin-polarised, 11 steps): 4.3 h on 16 vCPUs (Intel Xeon)", "notes_on_the_results": {"notes": ["D3's coefficients change steeply with this crystal's size, which may have given it a false cell, energy, modulus or magnetic order."]}}, {"method": "HSEsol", "program": "our DFT code", "values": {"formation energy": -1.639}, "volume_above_measured_percent": -3.7, "magnetic_order": "ferrimagnetic, undecided", "vCPU_hours": 66, "H100_GPU_hours": 0.027, "longest_run": "Our DFT code, HSEsol relaxation (18 atoms, 96 k-points, spin-polarised, 6 steps): 52 min on 16 vCPUs (AMD EPYC)"}, {"method": "PBE0", "program": "our DFT code", "values": {"formation energy": -1.609}, "volume_above_measured_percent": -0.6, "magnetic_order": "ferrimagnetic, undecided", "vCPU_hours": 72, "H100_GPU_hours": 0.027, "longest_run": "Our DFT code, PBE0 relaxation (18 atoms, 96 k-points, spin-polarised, 10 steps): 64 min on 16 vCPUs (AMD EPYC)"}, {"method": "r²SCAN0", "program": "our DFT code", "values": {"formation energy": -1.886}, "volume_above_measured_percent": -1.6, "magnetic_order": "ferrimagnetic, undecided", "vCPU_hours": 101, "H100_GPU_hours": 0.027, "longest_run": "Our DFT code, r²SCAN0 relaxation (18 atoms, 96 k-points, spin-polarised, 11 steps): 1.9 h on 16 vCPUs (Intel Xeon)"}, {"method": "r²SCANh", "program": "our DFT code", "values": {"formation energy": -1.653}, "volume_above_measured_percent": -1.9, "magnetic_order": "ferrimagnetic, undecided", "vCPU_hours": 79, "H100_GPU_hours": 0.027, "longest_run": "Our DFT code, r²SCANh relaxation (18 atoms, 96 k-points, spin-polarised, 10 steps): 1.7 h on 16 vCPUs (Intel Xeon)"}]}, "without_a_value": [{"methods": ["AM05 in VASP"], "why": "It ran, and gave no value of this that we count. Its report says: Elemental O couldn't be calculated in AM05, so there is no formation energy."}, {"methods": ["optB86b-vdW in VASP"], "why": "It ran, and gave no value of this that we count. Its report says: Elemental Fe couldn't be calculated in optB86b-vdW, so there is no formation energy."}, {"methods": ["SCAN in VASP"], "why": "Our set-up doesn't run it."}, {"methods": ["OFR2 in VASP"], "why": "Our set-up doesn't run it."}], "notes_on_the_results": {"notes_on_several_methods": [{"methods": ["BLYP", "PBE", "PBEsol", "revPBE", "RPBE", "BEEF-vdW", "optB88-vdW", "PBE+D3", "revPBE+D3", "rVV10", "vdW-DF-cx", "vdW-DF2", "r²SCAN+D4", "r²SCAN+rVV10"], "note": "Its relaxed structure has space group Cmc2_1."}]}}